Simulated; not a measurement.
{"formula": "NbFe2Ni8", "space_group": "C2/m", "property": "relaxed structure and formation energy", "method": {"name": "r²SCAN", "program": "dft", "known_error": "On magnetic metals in our tests, it missed measured formation enthalpies by 0.08 eV per atom and volumes by 2% on average. Its competing phases and elements may have used any of our builds. Put on one zero, their energies agreed within 0.13 meV per atom in nine of ten, but about one magnetic run in fifty ended in another state."}, "notes": ["A learned potential took the relaxation's first steps, and DFT finished it. No distortion of lower symmetry was looked for, except any that an order of spins or orbitals brings, so the crystal may be unstable against one.", "The hull is built from a list of measured and predicted phases of these elements, in the same method. Most of those were relaxed by a learned potential and then loosely by DFT, which in a few left the potential's cell as it was.", "In our tests the cohesive energies of 22 transition metals missed by 0.4 eV per atom on average, and a compound carries its elements' errors in proportion.", "The states at the Fermi level are averaged over about 0.1 eV.", "A label such as Ni1 counts that element's sites, in the structure's order.", "The formation energy is relative to bcc Nb, ferromagnetic bcc Fe and ferromagnetic fcc Ni.", "Our list of phases has no other structure of this formula, so none was compared.", "r²SCAN puts the magnetic metals Cr, Fe and Co too low in energy beside many of their compounds, so one that has been made can seem unstable, most of all where that element is among its competing phases. In our tests, the formation energies of CoSb, Co₂P, Zr₂Co, HfCo₂, FeGe, FeSi and Cr₃Si lay about 0.1 to 0.2 eV per atom above measured ones, but those of Pt's alloys with Cr or Fe (CrPt₃, FePt, FePt₃ and Fe₃Pt) lay about as far below.", "r²SCAN can give a metal moments that are too large, or that the real one lacks, and can choose the wrong order."], "structure": {"cell": {"a": 12.862, "b": 3.561, "c": 5.677, "beta": 105.8}, "sites": [["Nb", "2a", 0, 0, 0], ["Fe", "4i", 0.2761, 0, 0.3553], ["Ni", "4i", 0.0951, 0, 0.459], ["Ni", "4i", 0.1846, 0, 0.9141], ["Ni", "4i", 0.3588, 0, 0.8101], ["Ni", "4i", 0.4546, 0, 0.2798]], "relaxed_in": "r²SCAN", "before_relaxation": {"source": "a calculated one from the Alexandria database", "space_group": "C2/m", "cell": {"a": 12.995, "b": 3.589, "c": 5.708, "beta": 105.73}, "sites": [["Nb", "2a", 0, 0, 0], ["Fe", "4i", 0.275, 0, 0.3574], ["Ni", "4i", 0.0949, 0, 0.4586], ["Ni", "4i", 0.1848, 0, 0.9121], ["Ni", "4i", 0.3592, 0, 0.8098], ["Ni", "4i", 0.4535, 0, 0.2789]]}}, "values": {"formation_energy_eV_per_atom": -0.105, "energy_above_hull_meV_per_atom": 78, "cohesive_energy_eV_per_atom": 4.92, "band_gap_eV": 0.0, "states_at_fermi_level_per_eV_per_atom": 0.82, "unenhanced_sommerfeld_coefficient_mJ_per_K2_per_mol_of_atoms": 1.94, "density_g_per_cm3": 8.95, "volume_Å3_per_atom": 11.37, "magnetic_order": "ferromagnetic", "kind_of_order_is_decided_in_this_method": true, "net_moment_μB_per_formula_unit": 9.53, "dimensions_of_bonding": 3, "is_polar": false, "nearest_neighbours_Å": {"Fe–Ni": 2.45, "Ni–Ni": 2.45, "Nb–Ni": 2.55}, "neighbours": {"Nb": "12 Ni (2 at 2.55 and 10 at 2.56 Å) [cuboctahedron]", "Fe": "10 Ni at 2.45 to 2.55 Å and 2 Fe at 2.63 Å [cuboctahedron]", "Ni1": "3 Fe (2 at 2.47 and 1 at 2.55 Å), 8 Ni at 2.51 to 2.61 Å and 1 Nb at 2.56 Å [cuboctahedron]", "Ni2": "3 Fe (1 at 2.46 and 2 at 2.49 Å), 8 Ni at 2.46 to 2.55 Å and 1 Nb at 2.55 Å [cuboctahedron]", "Ni3": "7 Ni at 2.47 to 2.62 Å, 3 Fe (2 at 2.49 and 1 at 2.51 Å) and 2 Nb at 2.56 Å [cuboctahedron]", "Ni4": "1 Fe at 2.45 Å, 9 Ni at 2.45 to 2.62 Å and 2 Nb at 2.56 Å [cuboctahedron]"}, "shortest_distances_of_other_pairs_Å": {"Nb–Nb": 3.56, "Nb–Fe": 3.57}, "lowest_mixture_of_other_formulas": [{"formula": "FeNi3", "space_group": "Pm-3m", "share_of_atoms": 0.545, "formation_energy_eV_per_atom": -0.13, "structure_is_from": "the Materials Project"}, {"formula": "NbNi3", "space_group": "Pmmn", "share_of_atoms": 0.364, "formation_energy_eV_per_atom": -0.281, "structure_is_from": "the Materials Project"}, {"formula": "FeNi", "space_group": "P4/mmm", "share_of_atoms": 0.091, "formation_energy_eV_per_atom": -0.105, "structure_is_from": "the Materials Project"}], "energy_above_that_mixture_meV_per_atom": 78}, "run_times": {"relaxation_and_ground_state": ["The learned potential PET-OMat, first guess at the structure, which DFT may not use (11 atoms): 9 s on 4 vCPUs (AMD EPYC).", "r²SCAN single point, 2 runs (11 atoms): 18 s (80 k-points, spin-polarised) and 18 s (392 k-points, light settings) on 4 vCPUs (AMD EPYC).", "r²SCAN single point, 21 runs (spin-polarised): from 12 s (11 atoms, 480 k-points, light settings) to 3.3 min (22 atoms, 240 k-points, light settings) on 16 vCPUs, summing to 15 min.", "r²SCAN relaxation, 4 runs (spin-polarised): from 17 s (11 atoms, 336 k-points, 4 steps) to 4.9 min (44 atoms, 200 k-points, 5 steps) on 16 vCPUs (AMD EPYC), summing to 6.9 min.", "r²SCAN single point with band energies, 2 runs (11 atoms, 800 k-points, bands at 241 k-points, spin-polarised): 45 s each on 16 vCPUs (AMD EPYC).", "Together these used 6.4 vCPU-hours."]}}